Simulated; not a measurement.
{"formula": "Pt6Cu3Al", "space_group": "P2_1/m", "property": "relaxed structure and formation energy", "method": {"name": "r²SCAN", "program": "our DFT code", "known_error": "On alloys and other crystals with few anions or none in our tests, it missed measured formation enthalpies by 0.05 eV per atom and volumes by 1.5% on average. Its competing phases and elements may have used any of our builds. Put on one zero, their energies agreed within 0.13 meV per atom in nine of ten, but about one magnetic run in fifty ended in another state."}, "notes": ["A learned potential took the relaxation's first steps, and DFT finished it. No distortion of lower symmetry was looked for, except any that an order of spins or orbitals brings, so the crystal may be unstable against one.", "The values with spin–orbit coupling rest on a further run, with no atom moved. All the others leave it out. In our tests on six compounds, our DFT code and VASP differed by 0.01 eV per atom on average in the coupling's effect on the formation energy.", "The hull is built from a list of measured and predicted phases of these elements, in the same method. Most of those were relaxed by a learned potential and then loosely by DFT, which in a few left the potential's cell as it was.", "In our tests the cohesive energies of 22 transition metals missed by 0.4 eV per atom on average, and a compound carries its elements' errors in proportion.", "The states at the Fermi level are averaged over about 0.1 eV.", "A label such as Pt1 counts that element's sites, in the structure's order.", "The formation energy is relative to fcc Pt, fcc Cu and fcc Al.", "Our list of phases has no other structure of this formula, so none was compared."], "structure": {"cell": {"a": 8.281, "b": 3.907, "c": 8.694, "beta": 93.99}, "sites": [["Pt", "2e", 0.0426, 0.25, 0.4], ["Pt", "2e", 0.2481, 0.25, 0.9952], ["Pt", "2e", 0.3418, 0.25, 0.2999], ["Pt", "2e", 0.4479, 0.25, 0.6017], ["Pt", "2e", 0.6415, 0.25, 0.1903], ["Pt", "2e", 0.8646, 0.25, 0.8058], ["Cu", "2e", 0.1547, 0.25, 0.6969], ["Cu", "2e", 0.7522, 0.25, 0.4982], ["Cu", "2e", 0.9463, 0.25, 0.1029], ["Al", "2e", 0.5635, 0.25, 0.8894]], "relaxed_in": "r²SCAN", "before_relaxation": {"source": "a calculated one from the Alexandria database", "space_group": "P2_1/m", "cell": {"a": 8.348, "b": 3.952, "c": 8.783, "beta": 94.12}, "sites": [["Pt", "2e", 0.0436, 0.25, 0.4005], ["Pt", "2e", 0.2492, 0.25, 0.9956], ["Pt", "2e", 0.342, 0.25, 0.3002], ["Pt", "2e", 0.4481, 0.25, 0.6019], ["Pt", "2e", 0.6404, 0.25, 0.1894], ["Pt", "2e", 0.8641, 0.25, 0.8052], ["Cu", "2e", 0.1548, 0.25, 0.6969], ["Cu", "2e", 0.752, 0.25, 0.4981], ["Cu", "2e", 0.9462, 0.25, 0.1024], ["Al", "2e", 0.5635, 0.25, 0.8892]]}}, "values": {"formation_energy_eV_per_atom": -0.367, "energy_above_hull_meV_per_atom": 38, "cohesive_energy_eV_per_atom": 5.3, "band_gap_eV": 0.0, "states_at_fermi_level_per_eV_per_atom": 0.59, "unenhanced_sommerfeld_coefficient_mJ_per_K2_per_mol_of_atoms": 1.39, "density_g_per_cm3": 16.43, "volume_Å3_per_atom": 14.03, "magnetic_order": "none", "formation_energy_with_spin_orbit_eV_per_atom": -0.349, "band_gap_with_spin_orbit_eV": 0.0, "states_at_fermi_level_with_spin_orbit_per_eV_per_atom": 0.58, "dimensions_of_bonding": 3, "is_polar": false, "nearest_neighbours_Å": {"Pt–Cu": 2.59, "Pt–Al": 2.62, "Pt–Pt": 2.68}, "neighbours": {"Pt1": "7 Cu at 2.61 to 2.70 Å and 5 Pt (1 at 2.68, 2 at 2.74 and 2 at 2.79 Å) [cuboctahedron]", "Pt2": "4 Cu (2 at 2.63, 1 at 2.65 and 1 at 2.73 Å), 3 Al (2 at 2.65 and 1 at 2.83 Å) and 5 Pt (1 at 2.71, 2 at 2.73 and 2 at 2.81 Å) [cuboctahedron]", "Pt3": "8 Pt (1 at 2.68, 4 at 2.71 and 3 at 2.72 Å), 2 Al at 2.71 Å and 2 Cu at 2.77 Å [cuboctahedron]", "Pt4": "1 Al at 2.62 Å, 4 Cu (1 at 2.62, 2 at 2.67 and 1 at 2.73 Å) and 7 Pt at 2.71 to 2.81 Å [cuboctahedron]", "Pt5": "3 Al at 2.65 Å, 4 Cu (1 at 2.69, 2 at 2.72 and 1 at 2.77 Å) and 5 Pt (1 at 2.72, 2 at 2.73 and 2 at 2.80 Å) [cuboctahedron]", "Pt6": "5 Cu at 2.59 to 2.77 Å, 1 Al at 2.65 Å and 6 Pt (2 at 2.71, 2 at 2.79 and 2 at 2.81 Å) [cuboctahedron]", "Cu1 and Cu3": "8 Pt at 2.59 to 2.73 Å and 4 Cu at 2.73 to 2.83 Å [cuboctahedron]", "Cu2": "10 Pt at 2.61 to 2.77 Å and 2 Cu at 2.73 Å [cuboctahedron]", "Al": "10 Pt at 2.62 to 2.83 Å and 2 Al at 2.98 Å [cuboctahedron]"}, "shortest_distances_of_other_pairs_Å": {"Cu–Al": 3.56}, "lowest_mixture_of_other_formulas": [{"formula": "PtCu", "space_group": "R-3m", "share_of_atoms": 0.6, "formation_energy_eV_per_atom": -0.184, "structure_is_from": "the Materials Project"}, {"formula": "Pt3Al", "space_group": "P4/mbm", "share_of_atoms": 0.4, "formation_energy_eV_per_atom": -0.736, "structure_is_from": "the Materials Project"}], "energy_above_that_mixture_meV_per_atom": 38}, "notes_on_the_results": {"notes": ["No lower state came from starting with parallel or opposed spins."]}, "run_times": {"relaxation_and_ground_state": ["The learned potential PET-MAD, first guess at the structure, which DFT may not use (20 atoms): 12 s on 4 vCPUs (Intel Xeon).", "Our DFT code, r²SCAN single point (20 atoms, 36 k-points, spin-polarised): 55 s on 4 vCPUs (Intel Xeon).", "Our DFT code, r²SCAN single point, 11 runs (20 atoms): from 12 s to 53 s (both of those: 108 k-points, spin-polarised, light settings) on 16 vCPUs, summing to 5.2 min.", "Our DFT code, r²SCAN relaxation (20 atoms, 150 k-points, 5 steps): 28 s on 16 vCPUs (Intel Xeon).", "Our DFT code, r²SCAN single point with band energies (20 atoms, 160 k-points, bands at 253 k-points): 78 s on 16 vCPUs (Intel Xeon).", "Our DFT code, r²SCAN single point with density of states (20 atoms, 72 k-points, 576-point k-mesh for the density of states): 43 s on 16 vCPUs (Intel Xeon).", "Our DFT code, r²SCAN+SOC single point with density of states (20 atoms, 72 k-points, 576-point k-mesh for the density of states): 3.2 min on 16 vCPUs (Intel Xeon).", "Together these used 3.0 vCPU-hours."]}}